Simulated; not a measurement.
{"formula": "AgBeCl4", "space_group": "I-4", "property": "effective masses", "method": {"name": "r²SCAN+rVV10 without spin–orbit coupling or phonons, as the bare bands' conductivity masses, averaged over each edge's carriers at 300 K", "program": "The DFT code and BoltzTraP2 26.3.1"}, "notes": ["A carrier's mass is the harmonic mean over directions.", "The distance to the next band is the least at one k-point, among the states within 0.1 eV of the edge.", "The masses are averaged over magnetic domains.", "The moments are held in their order, which a real crystal may have lost at 300 K. Another order, even of nearly the same energy, can halve or double a heavy mass.", "The remaining notes are on the crystal's structure and ground state.", "Without a U, the gap in r²SCAN+rVV10 of a compound with moments on an open d shell can be several times too narrow.", "r²SCAN+rVV10 can choose the wrong magnetic order, or give one to a crystal that really has none."], "caution": "Some of these results are doubtful; see the notes after them.", "structure": {"cell": {"a": 6.598, "c": 6.363}, "sites": [["Ag", "2a", 0, 0, 0], ["Be", "2c", 0, 0.5, 0.25], ["Cl", "8g", 0.1757, 0.3228, 0.0646]], "relaxed_in": "r²SCAN+rVV10", "starting_structure": "a calculated one from the Alexandria database"}, "values": {"electron_mass_mₑ": 5.1, "electron_masses_by_direction_mₑ": {"in the ab plane": 4.6, "along c": 6.2}, "electron_density_of_states_mass_mₑ": 5.2, "effective_density_of_conduction_states_at_300_K_per_cm3": 3e+20, "distance_to_the_next_conduction_band_of_its_spin_eV": 4.27, "hole_mass_mₑ": 7.1, "hole_masses_by_direction_mₑ": {"in the ab plane": 6.3, "along c": 9.1}, "hole_density_of_states_mass_mₑ": 7.4, "effective_density_of_valence_states_at_300_K_per_cm3": 5.1e+20, "distance_to_the_next_valence_band_of_its_spin_eV": 0.36}, "ground_state": {"method": "r²SCAN+rVV10", "program": "dft", "energy_above_hull_meV_per_atom": 60, "magnetic_order": "antiferromagnetic"}, "notes_on_the_results": {"notes": ["The gap of these bands, 0.44 eV, is well under HSE06's, 1.34, so their edges may be other states than the real ones, or have other shapes.", "The magnetic cell is twice as large as the crystal's primitive cell. That folds the bands, so the next band can be the same one, brought from another wavevector."], "on_the_method": {"known_error": "We have no test on magnets or on bands as narrow as its electrons' and holes', whose masses depend strongly on the functional, and whose real carriers often hop as small polarons."}}, "run_times": {"this_property": ["r²SCAN+rVV10 single point with band energies, 5 runs (12 atoms, 128 k-points, spin-polarised): from 15 s (bands at 1 k-point) to 76 s (bands at 320 k-points) on 16 vCPUs (Intel Xeon), summing to 3.5 min.", "BoltzTraP2, band interpolation and Boltzmann transport (12 atoms, 8 bands, 319 irreducible k-points): 4 s on 4 vCPUs (Intel Xeon).", "Together these used 56 vCPU-minutes."]}}